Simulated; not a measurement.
{"property": "local vibrational modes of a defect", "host": "bulk 2H-MoS₂", "formula": "MoS2", "defect": "N on a site of S paired with Nb on a site of Mo", "symbol": "N_S–Nb_Mo", "charge": "-1", "space_group_of_the_host": "P6_3/mmc", "series": ["Local modes of N on a site of S paired with another defect, in bulk 2H-MoS₂", "Local modes of N_S–Nb_Mo in bulk 2H-MoS₂, by charge", "Local modes of N_S–Nb_Mo(-1) across hosts"], "method": "Every value is calculated by DFT, and not measured, in the plane-wave PAW program VASP 6.6.1, and is in the meta-GGA r²SCAN unless it's under another method's name. The cell has 72 sites, on the measured lattice (Physical Review B 65, 0921051, 2002), with one mean-value k-point, a cutoff of 500 eV and the PAW files Mo_sv_GW, N_GW_new, Nb_sv_GW and S_GW. Its charge has a uniform background, and its forces no correction for that. Each run began with a rough one in PBEsol, from neutral atoms, whose mismatch in charge can set off a BRMIX warning there. The form and spin that it starts from were the lowest at this charge in HSE06, in a search of many sites, shapes and spins in our DFT code, on an earlier build, in which this charge is stable for some Fermi levels. That leaves out states whose carrier spreads into the host's bands. Such a search misses a lower form in about 4% of cases. r²SCAN relaxed that start, and moved the light atom (N#1) by ±0.02 Å along three axes. The other force constants began as the perfect supercell's in r²SCAN, with guessed springs for new bonds. Those that a local mode needs were then calculated, by further moves along it, until at least 95% of it lay along calculated moves. That analysis is by our own code. To compare methods, the screened hybrid HSE06 and the GGAs PBEsol and RPBE were each set to relax the defect in that cell, and to move it there along the highest of those modes, up to three (only the highest of a degenerate set), allowing for a small change in their shape. All keep that one lattice. Each method's own would change its values. There is no dispersion term, spin–orbit coupling, temperature or zero-point expansion of the lattice.", "lab_check": "For modes of heavier atoms, r²SCAN passed a check against 45 measured lines in semiconductors, with none in an oxide. It found no mode for one. Its harmonic values of the rest were 2.0% off on average and 9% at worst, and its changes between defects in one host were 8% off, with the right sign in 269 of the 270 that were over 3%. HSE06 was about 2% off, and PBEsol and RPBE 3 to 4% too low. Over both H and heavier atoms, 45 isotope shifts were 4.6% off. Most of the measured lines were read in abstracts, reviews and tables, and no mode in a gap of the host's bands was among them.", "known_error": "In 95 defects in oxides, nitrides and other crystals with wide gaps, a cell of about twice this size changed local modes by 0.5% on average and 2.6% at most, but for one that relaxed otherwise. A 2×2×2 k-mesh changed those of about 120 defects by 0.2% on average and 3% at most. Harder PAW files at 950 eV changed 115 defects' modes by 0.5% on average and 7% at most. Moving every atom changed three defects' by at most 0.2%. A mode near a band's edge can count as local in one cell and not in another, and one can be missed if it's weakly localised, above all in a gap, or if it lies mostly on a displaced neighbour. Under 1,000 cm⁻¹ HSE06's values, which come from its forces, are now and then rough. ", "definitions": "A local mode here lies outside the perfect crystal's phonon bands (over 1% above their top, or in a gap and 2.5% clear of them), and has at least 30% of its kinetic energy on the light atoms and their neighbours. The defect's other atoms may have modes of their own, which are given apart, and only where they were calculated and lie over 2% above the bands. The point group is that of the atoms within about 3 Å of the defect, to 0.05 Å. Modes that it makes degenerate are given as one, at their mean, since the cell's shape and its k-points can split them, and can lower the point group too. Wavenumbers are harmonic unless they're called anharmonic, and are for each element's commonest isotope. Whether a mode shows in infrared absorption or Raman scattering isn't calculated. A light atom's force constants and own wavenumbers are with every other atom held, along its three principal axes, and aren't lines of a spectrum. Its quartiles are those of the wavenumbers among which its kinetic energy along that axis is shared once all atoms move. Inside the host's bands these are rough, since they rest mostly on the perfect crystal's force constants, and are no sharp lines. A small v is a vacancy.", "structure_in_r²SCAN": {"shape": "One Nb lies on a 6-fold site of Mo, with 1 N at 2.03 Å, 5 S at 2.46 to 2.48 Å and 2 Mo at 3.04 Å. One N lies 0.56 Å from a 3-fold site of S, with 2 Mo at 2.00 to 2.01 Å and 1 Nb at 2.03 Å. Those two atoms are 2.03 Å apart.", "point_group": "Cs", "atoms_Å": {"N#1": "0.000 0.000 0.000", "Mo#2": "1.493 0.870 1.007", "Mo#3": "-0.008 -1.732 1.012", "Nb#4": "-1.542 0.889 0.984"}, "largest_force_left_eV/Å": 0.009}, "electrons_in_r²SCAN": {"net_spin_μB": 1, "moments_in_the_atoms'_spheres_μB": {"N#1": 0.18}, "least_gap_within_one_spin_at_the_k_point_eV": 0.7, "energies_of_other_net_spins_above_it_unrelaxed_eV": {"3 μB": 1.57}}, "top_of_the_host's_phonon_bands_in_r²SCAN": "476 cm⁻¹, from the force constants of a perfect cell of 120 sites. Those lack the long-range field of the longest longitudinal optical waves, which may lie higher, or in a gap. Without that field a gap among the optical bands can also close, and a mode in it then isn't listed.", "local_modes": [{"r²SCAN_wavenumber_cm⁻¹": 601, "degeneracy": 1, "lies": "26% above the host's phonon bands", "shares_of_its_kinetic_energy": {"N#1": 0.87, "Mo#2": 0.03, "Mo#3": 0.03, "Nb#4": 0.03}, "moves_for_a_longest_of_1": {"N#1": "-0.05 0.01 -1.00", "Mo#2": "0.04 0.02 0.05", "Mo#3": "0.00 -0.05 0.05", "Nb#4": "-0.04 0.03 0.04"}, "changes_of_bonds_with_those_moves": {"N#1–Mo#2": 0.61, "N#1–Mo#3": 0.57, "N#1–Nb#4": 0.5}, "direction_of_N#1's_move": "3° from the c axis", "isotopes_in_r²SCAN": [{"change": "¹⁵N in place of ¹⁴N at N#1", "wavenumber_cm⁻¹": 583, "shift_cm⁻¹": -17.5}], "by_method_cm⁻¹": {"r²SCAN": 601, "HSE06": 612, "PBEsol": 587, "RPBE": 581}, "methods'_range_as_%_of_their_mean": 5.2}, {"r²SCAN_wavenumber_cm⁻¹": 576, "degeneracy": 1, "lies": "21% above the host's phonon bands", "shares_of_its_kinetic_energy": {"N#1": 0.92, "Nb#4": 0.03}, "moves_for_a_longest_of_1": {"N#1": "0.90 -0.44 -0.05", "Mo#2": "-0.05 0.02 -0.01", "Mo#3": "-0.05 0.02 -0.01", "Nb#4": "-0.06 0.03 0.02"}, "changes_of_bonds_with_those_moves": {"N#1–Mo#2": -0.49, "N#1–Mo#3": -0.37, "N#1–Nb#4": 0.96}, "direction_of_N#1's_move": "87° from the c axis", "isotopes_in_r²SCAN": [{"change": "¹⁵N in place of ¹⁴N at N#1", "wavenumber_cm⁻¹": 558, "shift_cm⁻¹": -17.9}], "by_method_cm⁻¹": {"r²SCAN": 576, "HSE06": 580, "PBEsol": 571, "RPBE": 561}, "methods'_range_as_%_of_their_mean": 3.3}, {"r²SCAN_wavenumber_cm⁻¹": 537, "degeneracy": 1, "lies": "13% above the host's phonon bands", "shares_of_its_kinetic_energy": {"N#1": 0.92, "Mo#3": 0.02, "Mo#2": 0.02}, "moves_for_a_longest_of_1": {"N#1": "0.44 0.90 -0.02", "Mo#2": "-0.03 -0.05 -0.01", "Mo#3": "-0.02 -0.06 0.01"}, "changes_of_bonds_with_those_moves": {"N#1–Mo#2": -0.76, "N#1–Mo#3": 0.84}, "direction_of_N#1's_move": "89° from the c axis", "isotopes_in_r²SCAN": [{"change": "¹⁵N in place of ¹⁴N at N#1", "wavenumber_cm⁻¹": 520, "shift_cm⁻¹": -16.7}], "by_method_cm⁻¹": {"r²SCAN": 537, "HSE06": 532, "PBEsol": 538, "RPBE": 525}, "methods'_range_as_%_of_their_mean": 2.5}, {"r²SCAN_wavenumber_cm⁻¹": 252, "degeneracy": 1, "lies": "in the gap between the host's phonon bands, from 241 to 287 cm⁻¹", "motion": "It's mostly a motion of other atoms, with under a tenth of its kinetic energy on N#1.", "shares_of_its_kinetic_energy": {"Nb#4": 0.22, "Mo#2": 0.2, "Mo#3": 0.18}, "moves_for_a_longest_of_1": {"N#1": "-0.05 0.03 0.73", "Mo#2": "0.84 0.38 0.03", "Mo#3": "0.01 -0.88 0.03", "Nb#4": "-0.90 0.43 0.02"}, "changes_of_bonds_with_those_moves": {"N#1–Mo#2": 0.47, "N#1–Mo#3": 0.42, "N#1–Nb#4": 0.47}}], "light_atoms_in_r²SCAN": [{"atom": "N#1", "neighbours_Å": {"Mo#2": 2.0, "Mo#3": 2.006, "Nb#4": 2.034}, "principal_axes": [{"axis": "-0.15 0.05 -0.99", "force_constant_eV/Å²": 16.7, "own_wavenumber_cm⁻¹": 569, "quartiles_cm⁻¹": [600, 600, 600]}, {"axis": "0.89 -0.43 -0.15", "force_constant_eV/Å²": 16.0, "own_wavenumber_cm⁻¹": 557, "quartiles_cm⁻¹": [580, 580, 580]}, {"axis": "-0.43 -0.90 0.02", "force_constant_eV/Å²": 14.0, "own_wavenumber_cm⁻¹": 521, "quartiles_cm⁻¹": [540, 540, 540]}]}], "bonds_by_method_Å": {"mean from N#1 to Mo#2 and Mo#3": {"r²SCAN": 2.003, "HSE06": 1.995, "PBEsol": 1.998, "RPBE": 2.013}}, "host_crystal": {"primitive_cell_Å": ["3.1690 0.0000 0.0000", "-1.5845 2.7444 0.0000", "0.0000 0.0000 12.3240"], "supercell_matrices": {"72 sites": [[2, 4, 0], [2, -2, 0], [-1, 0, -1]]}}, "run_times": ["r²SCAN relaxation, force constants and local modes, in VASP, in the small cell (72 atoms): 7,176 s on 16 vCPUs (AMD EPYC).", "HSE06 relaxation and displacements, in VASP, in the small cell (72 atoms): 10,267 s on 32 vCPUs (Intel Xeon).", "PBEsol relaxation and displacements, in VASP, in the small cell (72 atoms): 1,322 s on 16 vCPUs (Intel Xeon).", "RPBE relaxation and displacements, in VASP, in the small cell (72 atoms): 1,768 s on 16 vCPUs (AMD EPYC).", "r²SCAN single point at another spin, in VASP, in the small cell (72 atoms): 570 s on 16 vCPUs (Intel Xeon)."]}